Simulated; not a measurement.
{"formula": "Zr6FeGa2", "space_group": "P-62m", "property": "surface energy and work function", "of": {"face": "(0 0 0 1)", "termination": "half a plane of Zr3Fe, with Zr3Ga2 at 1.68 Å beneath it as cut"}, "method": {"name": "r²SCAN on a slab", "program": "dft", "known_error": "In our r²SCAN tests on four faces of Fe and Ni, work functions were 0.25 to 1.0 eV too low, and Fe's mean surface energy matched measurement; other magnets' are untested."}, "notes": ["The slab was started in the crystal's magnetic order, and no other was tried at the face.", "The surface stress is rough: in our test on one face of a metal, it went from 0.8 to 1.9 N/m with the mesh and the thickness.", "The moments are sizes, for each element's outermost atoms, however deep those lie. Each is within a sphere whose radius is about 0.4 of its atom's shortest bond, so a change in that bond at the face changes the value by that alone.", "The cut leaves half of one plane on each side, and a face that ends in a whole plane can have very different values.", "The cut breaks 28.2 Zr–Zr (3.20 to 3.36 Å), 11.3 Zr–Ga (2.92 Å) and 5.6 Zr–Fe (2.58 to 2.59 Å) bonds per nm², for the two new faces together.", "The slab is bare and stoichiometric. A learned potential (PET-OMat) chose its cut and starting positions, from which r²SCAN relaxed it. A reconstruction may have been missed, and no other thickness was tried.", "The remaining notes are on the crystal's structure and ground state.", "r²SCAN puts the magnetic metals Cr, Fe and Co too low in energy beside many of their compounds, so one that has been made can seem unstable, most of all where that element is among its competing phases.", "r²SCAN can give a metal moments that are too large, or that the real one lacks, and can choose the wrong order."], "structure": {"cell": {"a": 7.844, "c": 3.363}, "sites": [["Zr", "3f", 0.4021, 0, 0], ["Zr", "3g", 0.7501, 0, 0.5], ["Fe", "1a", 0, 0, 0], ["Ga", "2d", "1/3", "2/3", 0.5]], "relaxed_in": "r²SCAN", "starting_structure": "a calculated one from the Materials Project", "slab": {"atoms": 72, "thickness_A": 13.5, "surface_cell": {"a": 7.84, "b": 13.6, "gamma": 90.0}}}, "values": {"surface_energy_J_per_m2": 1.85, "work_function_eV": 3.2, "tensile_surface_stress_averaged_over_directions_N_per_m": 1.5, "outer_atoms_move_out_from_slab_middle_A": {"Zr": -0.22, "Fe": -0.1}, "moment_within_spheres_of_topmost_atoms_μB": {"Fe": 2.38}, "their_moment_within_spheres_in_the_crystal_μB": {"Fe": 1.37}}, "ground_state": {"method": "r²SCAN", "program": "dft", "energy_above_hull_meV_per_atom": 40, "magnetic_order": "antiferromagnetic"}, "notes_on_the_results": {"notes": ["Another cut of this face gives 1.73 J/m², as the mean of its two sides."]}, "run_times": {"this_property": ["The learned potential PET-OMat, first guess at the structure, which DFT may not use (18 atoms): 8 s on 4 vCPUs (Intel Xeon).", "The learned potential PET-OMat, screening and relaxations of candidate slabs, 4 runs: from 29 s (at most 96 atoms, 1 face) to 89 s (at most 96 atoms, 7 faces) on 16 vCPUs, summing to 3.6 min.", "r²SCAN relaxation in a fixed cell, 4 runs (spin-polarised, cell with vacuum): from 1.9 min (18 atoms, 55 k-points, 5 steps) to 12 min (72 atoms, 15 k-points, 7 steps) on 16 vCPUs (AMD EPYC), summing to 25 min.", "r²SCAN single point, 5 runs (spin-polarised): from 1.7 min (18 atoms, 595 k-points) to 4.9 min (36 atoms, 68 k-points, cell with vacuum) on 16 vCPUs (AMD EPYC), summing to 13 min.", "r²SCAN single point, 2 runs (72 atoms, 28 k-points, spin-polarised, cell with vacuum): 5.0 to 7.4 min each on 32 vCPUs (AMD EPYC).", "Together these used 18 vCPU-hours.", "These runs were for 4 cuts of its faces together."]}}